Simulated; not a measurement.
{"formula": "TlCaSeI", "space_group": "R3m", "property": "spin–orbit splittings at the band edges", "method": {"name": "r²SCAN with spin–orbit coupling", "program": "dft", "known_error": "In our tests on 11 semiconductors with no atom heavier than tellurium, r²SCAN's split-off energies were typically 5% under the measured ones (in Carrier and Wei, arXiv:cond-mat/0403409), while its gaps are usually too narrow, and its spin splittings have had only one test against measurement (Sakano et al., arXiv:1205.3005)."}, "notes": ["The bands, and so the gap, were made self-consistent with spin–orbit coupling, with no atom moved.", "Coordinates of k are in the reciprocal axes of the conventional cell.", "The remaining notes are on the crystal's structure and ground state.", "Without spin–orbit coupling, the gap in r²SCAN+rVV10 of a halide of Tl or Pb is typically about 10% too narrow.", "With spin–orbit coupling a gap in r²SCAN+rVV10 is usually too narrow, so it needn't be nearer the real one than the gap without."], "structure": {"cell": {"a": 4.319, "c": 24.822}, "sites": [["Tl", "3a", 0, 0, 0], ["Ca", "3a", 0, 0, 0.1965], ["Se", "3a", 0, 0, 0.5898], ["I", "3a", 0, 0, 0.783]], "relaxed_in": "r²SCAN+rVV10", "starting_structure": "a calculated one from the Alexandria database"}, "values": {"r²SCAN_gap_without_the_coupling_eV": 2.47, "r²SCAN_gap_with_the_coupling_eV": 2.13, "valence_top_at": "near k = (0, 0.01, 1.49)", "conduction_bottom_at": "near k = (0.31, 0.31, 1.5)", "valence_spin_splitting_meV": 10, "valence_spin_splitting_coefficient_α_eV_Å": 0.22, "conduction_spin_splitting_meV": 510}, "ground_state": {"method": "r²SCAN+rVV10", "program": "dft", "energy_above_hull_meV_per_atom": 79, "magnetic_order": "none"}, "notes_on_the_results": {"notes": ["Without the coupling, the valence edge at the zone-boundary point k = (0, 0, 1.5) has three levels within 794 meV. With it, the second pair of levels there lies 672 meV lower than the first, and the third 1.12 eV lower. The closest fit to one threefold level has a split-off energy of 574 meV. That doesn't count as a value, since levels so far apart may be unrelated, and fit by chance.", "Without the coupling, the conduction edge isn't a threefold level that lies clear of the other bands, so it gets no split-off energy.", "Spins at the valence edge: the band's two branches lie 10 meV apart. The edge lies 0.024 Å⁻¹ from the zone-boundary point k = (0, 0, 1.5), where time reversal makes them meet, and 1.8 meV higher than the band there. Near that point they part by 2αk, with a linear coefficient α of 0.22 eV Å across [0 0 1] and next to nothing along it. The spins circle round the point at right angles to k, in Rashba's pattern. Their component along any one axis makes up at most 50% of their squared length, with each direction of k weighted by its splitting squared. Rashba's pattern makes up 100% of the spins' squared length, with the same weights.", "Spins at the conduction edge: the band's two branches lie 509 meV apart. The edge is a valley away from the k-points at which time reversal makes them meet, so it has no linear coefficient. Of such points the band comes nearest to the edge at the zone-boundary point k = (0.5, 0, 0.5), 147 meV higher, near which its branches part by 2αk, with α of 0.59 eV Å along [0 1 0], 0.49 roughly along [2 1 0], and next to nothing at right angles to both."]}, "run_times": {"this_property": ["r²SCAN single point, 2 runs (4 atoms): 7 s (81 k-points) and 11 s (338 k-points) on 4 vCPUs (Intel Xeon).", "r²SCAN single point with band energies, 2 runs (4 atoms, 81 k-points): 6 s (bands at 8 k-points) and 11 s (bands at 51 k-points) on 4 vCPUs (Intel Xeon).", "r²SCAN+SOC single point with band energies (4 atoms, 81 k-points, with a search for the band edges over many further k-points): 15 s on 16 vCPUs (Intel Xeon).", "Together these used 6.3 vCPU-minutes."]}}